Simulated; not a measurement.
{"formula": "Y2Sc5Ir3", "space_group": "Cmc2_1", "property": "orbital make-up of the electronic states", "method": {"name": "r²SCAN, with Löwdin's projections of the states", "program": "our DFT code", "known_error": "In our tests on 61 crystals, our DFT code and VASP agreed within 0.05 eV on a centre and 1 point on a share nine times in ten, but another choice of orbitals often changes a share by 10 to 60% of itself, and typically moves a centre by 0.1 eV, or by 0.3 for an early metal's d and 0.7 for a metal's p."}, "notes": ["Our DFT code projects the states on free atoms' orbitals, made orthogonal by Löwdin's method, and our own script averages over energy, so counts and shares are approximate.", "A shell's centre is the mean energy of the middle 80% of its filled states, over all its element's atoms, and its marks are the means around their 10% and 90% points. Its count includes its share of the bonds, so a formally empty shell has one too.", "Energies are from the Fermi level, and states are counted down to −12 eV, or −17 for Y 4d and Sc 3d. A shell may have gaps between its marks, so its centre is a mean and needn't be a level. Weight in a distant band can pull a mark far out, and the centre too.", "Densities of states are of both spins, and are converged to about 5%, except beside narrow peaks and in dips. Those at the Fermi level are averaged over about 0.1 eV, so beside a steep edge they take in its tail.", "The rest of the states lies in shells that aren't named, such as most elements' outer s, or in no orbital, as between the atoms. Most metals' empty p shells aren't projected on, so their neighbours' counts and shares take in part of that weight.", "The d shells of Y and Sc are wide enough to take in part of the neighbours' states, so their weight in the filled states and at the Fermi level can be too high.", "These states are calculated without spin–orbit coupling, which would split Ir 5d."], "values": {"filled_shells": {"Y 4d": {"electrons_per_atom": 2.2, "centre_eV": -1.97, "lower_mark_eV": -3.9, "upper_mark_eV": -0.2}, "Sc 3d": {"electrons_per_atom": 1.8, "centre_eV": -1.9, "lower_mark_eV": -3.6, "upper_mark_eV": -0.2}, "Ir 5d": {"electrons_per_atom": 8.1, "centre_eV": -2.81, "lower_mark_eV": -3.4, "upper_mark_eV": -2.1}}, "states_at_the_fermi_level_per_eV_per_atom": 1.01, "mean_states_per_eV_per_atom_in_ranges_from_the_fermi_level": {"−1.5 to 0 eV": 0.6, "−0.3 to 0 eV": 0.94, "0 to 0.3 eV": 0.95, "0 to 1.5 eV": 0.9}, "shares_at_the_fermi_level_percent": {"Sc 3d": 48, "Y 4d": 22, "Ir 5d": 7, "the rest": 23}, "states_at_the_fermi_level_per_eV_per_atom_of_its_element": {"Y 4d": 1.14, "Sc 3d": 0.98, "Ir 5d": 0.22}}, "structure": {"cell": {"a": 4.622, "b": 27.348, "c": 6.767}, "sites": [["Y", "4a", 0, 0.0225, 0], ["Y", "4a", 0, 0.3297, 0.1059], ["Sc", "4a", 0, 0.0996, 0.3695], ["Sc", "4a", 0, 0.201, 0.9488], ["Sc", "4a", 0, 0.2244, 0.3927], ["Sc", "4a", 0, 0.3788, 0.5474], ["Sc", "4a", 0, 0.4465, 0.1642], ["Ir", "4a", 0, 0.1112, 0.7645], ["Ir", "4a", 0, 0.2861, 0.6988], ["Ir", "4a", 0, 0.456, 0.7826]], "relaxed_in": "r²SCAN", "starting_structure": "a calculated one from the Alexandria database"}, "ground_state": {"method": "r²SCAN", "program": "our DFT code", "energy_above_hull_meV_per_atom": 36, "magnetic_order": "none"}, "notes_on_the_results": {"notes": ["Within 1.5 eV of the Fermi level the density of states, per eV and atom and averaged over about 0.1 eV, is highest (1.61) at the upper end of that range. Within 1.5 eV of the Fermi level it is lowest (0.32) at −0.90 eV."]}, "run_times": {"this_property": ["Our DFT code, r²SCAN single point with density of states (20 atoms, 384 k-points, 2,250-point k-mesh for the density of states): 12 min on 16 vCPUs (Intel Xeon)."]}}